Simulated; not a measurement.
{"formula": "Zr3N4", "space_group": "Pnma", "property": "pair of antisites", "of": {"defect": "N and Zr on each other's sites", "ends_as": "another defect, in which an exchanged atom lies far from the site that it was given", "charge": 0}, "method": {"name": "r²SCAN supercell, relaxed in a fixed cell", "program": "dft", "known_error": "It wasn't checked against measurement; in seven tests a larger cell changed it by up to 0.34 eV, and may change it by more where the two atoms aren't neighbours or leave their sites."}, "notes": ["Two nearby atoms of unlike elements, from among N and Zr, were exchanged in a supercell of 112 atoms that repeats every 11.8 Å, and all atoms were relaxed in the fixed cell.", "Only the neutral defect was calculated, though in a crystal with a gap a charged one may cost less.", "An element's sites are numbered in the order in which the structure lists them.", "The remaining notes are on the crystal's structure and ground state.", "The gap in r²SCAN is typically 20 to 30% too narrow, by our tests."], "caution": "Some of these results are doubtful; see the notes after them.", "structure": {"cell": {"a": 9.798, "b": 3.282, "c": 10.818}, "sites": [["Zr", "4c", 0.0691, 0.25, 0.1249], ["Zr", "4c", 0.1069, 0.25, 0.5936], ["Zr", "4c", 0.2308, 0.25, 0.8529], ["N", "4c", 0.0059, 0.25, 0.7745], ["N", "4c", 0.2625, 0.25, 0.2151], ["N", "4c", 0.3568, 0.25, 0.4818], ["N", "4c", 0.397, 0.25, 0.9723]], "relaxed_in": "r²SCAN", "starting_structure": "a calculated one from the Materials Project"}, "values": {"energy_to_exchange_two_nearby_atoms_eV": 10.94}, "ground_state": {"method": "r²SCAN", "program": "dft", "energy_above_hull_meV_per_atom": 0, "magnetic_order": "none"}, "notes_on_the_results": {"notes": ["The cheapest pair that stays exchanged is N4–Zr3 (3.88 Å), whose exchange takes 10.94 eV.", "The exchanged Zr ends 2.5 Å and the exchanged N ends 2.1 Å from the site that it was given, so the energy is that of what the swap turns into, and not of a plain pair of antisites. The distances that shorten by 0.4 Å or more, to under 3.6 Å, are 1 Zr–Zr from 3.94 to 2.74 Å, 1 Zr–Zr from 4.11 to 2.80 Å, 1 N–Zr from 4.36 to 2.01 Å, 1 N–Zr from 2.87 to 2.05 Å, 2 N–Zr from 2.73 to 2.12 Å, 1 Zr–Zr from 3.88 to 3.06 Å and 23 more, which may include new bonds. Besides, 2 Zr and 1 N move by 0.6 to 2.5 Å.", "The crystal's gap in r²SCAN is 1.42 eV, and the swap leaves 2.0 electrons in it, about 0.6 eV above the valence band. Further filled levels lie up to about 0.2 eV above the valence band.", "A learned potential (PET-OMat) gave DFT its first guesses, and looked for other minima only for other pairs. Also relaxed: N1–Zr2 (4.45 Å), 1.73 eV higher; N3–Zr2 (4.27 Å), 2.53 eV higher; N4–Zr1 (3.61 Å) from a pushed guess, 3.18 eV higher. N4–Zr3 (4.42 Å) doesn't count, since on relaxing one of the two atoms goes back to its own site, or to another site of its element, or a like atom takes the site that it left. N1–Zr1 (2.10 Å), N1–Zr2 (2.19 Å), N1–Zr3 (2.36 Å), N2–Zr1 (2.13 Å), N2–Zr2 (2.46 Å), N2–Zr3 (2.22 Å), N3–Zr1 (2.37 Å), N3–Zr1 (2.38 Å), N3–Zr2 (2.73 Å), N3–Zr3 (2.32 Å), N4–Zr1 (4.11 Å), N4–Zr2 (2.10 Å), N4–Zr2 (2.18 Å), N4–Zr3 (2.08 Å), N1–Zr3 (3.03 Å), N2–Zr1 (3.47 Å), N2–Zr2 (4.75 Å) and N4–Zr2 (3.94 Å) don't count, since in that potential one of the two atoms goes back to its own site. Further pairs were relaxed only with that potential, which puts N2–Zr3 (3.93 Å), N1–Zr2 (3.95 Å), N2–Zr2 (4.48 Å) and 7 more higher, though it can misrank them, but can't rule out N3–Zr3 (4.08 Å) and N3–Zr2 (4.90 Å). The relaxation kept any symmetry that the pair has, which may be all that stops its atoms from going back."]}, "run_times": {"this_property": ["The learned potential PET-OMat, relaxations of a supercell with an antisite pair, 2 runs (112 atoms): 2.4 min (15 defect positions) and 4.2 min (20 defect positions) on 16 vCPUs (AMD EPYC).", "r²SCAN relaxation in a fixed cell, 7 runs (112 atoms, 4 k-points): from 2.0 min (4 steps) to 30 min (23 steps) on 16 vCPUs, summing to 59 min.", "r²SCAN single point, 12 runs (112 atoms): from 90 s (16 k-points) to 6.2 min (4 k-points, spin-polarised) on 16 vCPUs, summing to 40 min.", "r²SCAN single point, 2 runs (28 atoms): 6 s (16 k-points) and 12 s (64 k-points) on 4 vCPUs (AMD EPYC).", "Together these used 28 vCPU-hours.", "Its runs, timed or not, include those on the perfect crystal."]}}